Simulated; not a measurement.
{"formula": "La2CuAg3Sn4", "space_group": "P-4m2", "property": "relaxed structure and formation energy", "method": {"name": "r²SCAN", "program": "dft", "known_error": "On alloys and other crystals with few anions or none in our tests, it missed measured formation enthalpies by 0.05 eV per atom and volumes by 1.5% on average. Its competing phases and elements may have used any of our builds. Put on one zero, their energies agreed within 0.13 meV per atom in nine of ten, but about one magnetic run in fifty ended in another state."}, "notes": ["A learned potential took the relaxation's first steps, and DFT finished it. No distortion of lower symmetry was looked for, except any that an order of spins or orbitals brings, so the crystal may be unstable against one.", "The values with spin–orbit coupling rest on a further run, with no atom moved. All the others leave it out.", "The hull is built from a list of measured and predicted phases of these elements, in the same method. Most of those were relaxed by a learned potential and then loosely by DFT, which in a few left the potential's cell as it was.", "In our tests the cohesive energies of 22 transition metals missed by 0.4 eV per atom on average, and a compound carries its elements' errors in proportion.", "The states at the Fermi level are averaged over about 0.1 eV.", "A label such as Ag1 counts that element's sites, in the structure's order.", "The formation energy is relative to double hcp La, fcc Cu, fcc Ag and grey Sn.", "Our list of phases has no other structure of this formula, so none was compared.", "r²SCAN puts grey tin, the reference for Sn, about 0.1 eV per atom too far below white tin, the metal (against the real difference in Mehl et al., arXiv:2010.07168). So a metal's formation energy can be about 0.1 eV too high for each Sn atom, as our fit to measured intermetallics also finds, with a wide scatter. That changes its energy above the hull only where elemental Sn is a competing phase."], "values": {"formation_energy_eV_per_atom": -0.437, "energy_above_hull_meV_per_atom": 44, "cohesive_energy_eV_per_atom": 3.78, "band_gap_eV": 0.0, "states_at_fermi_level_per_eV_per_atom": 0.38, "unenhanced_sommerfeld_coefficient_mJ_per_K2_per_mol_of_atoms": 0.88, "density_g_per_cm3": 7.89, "volume_Å3_per_atom": 24.0, "magnetic_order": "none", "formation_energy_with_spin_orbit_eV_per_atom": -0.438, "band_gap_with_spin_orbit_eV": 0.0, "states_at_fermi_level_with_spin_orbit_per_eV_per_atom": 0.37, "dimensions_of_bonding": 3, "is_polar": false, "nearest_neighbours_Å": {"Ag–Sn": 2.66, "Cu–Sn": 2.7, "La–Sn": 3.47}, "neighbours": {"La": "8 Sn (4 at 3.47 and 4 at 3.83 Å), 2 Cu at 3.50 Å and 6 Ag (2 at 3.50 and 4 at 3.54 Å) [1 more Sn at 4.07 Å]", "Cu": "4 Sn at 2.70 Å, 4 Ag at 3.24 Å and 4 La at 3.50 Å", "Ag1": "4 Sn at 2.70 Å, 4 Cu at 3.24 Å and 4 La at 3.50 Å", "Ag2": "5 Sn (1 at 2.66 and 4 at 2.81 Å) and 4 La at 3.54 Å", "Sn1 and Sn2": "4 Ag at 2.81 Å, 4 Sn at 3.24 Å and 4 La at 3.83 Å [distorted cuboctahedron]", "Sn3": "3 Ag (1 at 2.66 and 2 at 2.70 Å), 2 Cu at 2.70 Å and 4 La at 3.47 Å [1 more La at 4.07 Å]"}, "lowest_mixture_of_other_formulas": [{"formula": "LaAg2Sn2", "space_group": "I4/mmm", "share_of_atoms": 0.75, "formation_energy_eV_per_atom": -0.475, "structure_is_by_analogy": true}, {"formula": "LaCu2Sn2", "space_group": "P4/nmm", "share_of_atoms": 0.25, "formation_energy_eV_per_atom": -0.501, "structure_is_from": "the Materials Project"}], "energy_above_that_mixture_meV_per_atom": 44}, "structure": {"cell": {"a": 4.583, "c": 11.426}, "sites": [["La", "2g", 0, 0.5, 0.2317], ["Cu", "1a", 0, 0, 0], ["Ag", "1b", 0.5, 0.5, 0], ["Ag", "2g", 0, 0.5, 0.643], ["Sn", "1c", 0.5, 0.5, 0.5], ["Sn", "1d", 0, 0, 0.5], ["Sn", "2g", 0, 0.5, 0.8758]], "relaxed_in": "r²SCAN", "before_relaxation": {"source": "a calculated one from the Alexandria database", "space_group": "P-4m2", "cell": {"a": 4.616, "c": 11.528}, "sites": [["La", "2g", 0, 0.5, 0.2313], ["Cu", "1a", 0, 0, 0], ["Ag", "1b", 0.5, 0.5, 0], ["Ag", "2g", 0, 0.5, 0.6436], ["Sn", "1c", 0.5, 0.5, 0.5], ["Sn", "1d", 0, 0, 0.5], ["Sn", "2g", 0, 0.5, 0.8753]]}}, "notes_on_the_results": {"notes": ["No lower state came from starting with parallel or opposed spins."]}, "run_times": {"relaxation_and_ground_state": ["The learned potential PET-MAD, first guess at the structure, which DFT may not use (10 atoms): 19 s on 4 vCPUs (AMD EPYC).", "r²SCAN single point, 9 runs: from 8 s (10 atoms, 128 k-points, light settings) to 61 s (20 atoms, 64 k-points, spin-polarised, light settings) on 4 vCPUs (AMD EPYC), summing to 4.4 min.", "r²SCAN single point, 2 runs (20 atoms, 64 k-points, spin-polarised, light settings): 19 to 34 s each on 16 vCPUs.", "r²SCAN relaxation, 2 runs (10 atoms): 16 s (192 k-points, 6 steps) and 20 s (384 k-points, 4 steps) on 16 vCPUs.", "r²SCAN single point with band energies (10 atoms, 196 k-points, bands at 101 k-points): 15 s on 16 vCPUs (AMD EPYC).", "r²SCAN single point with density of states (10 atoms, 147 k-points, 1,176-point k-mesh for the density of states): 16 s on 16 vCPUs (Intel Xeon).", "r²SCAN+SOC single point with density of states (10 atoms, 147 k-points, 1,176-point k-mesh for the density of states): 51 s on 16 vCPUs (AMD EPYC).", "Together these used 65 vCPU-minutes."]}}